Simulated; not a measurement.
{"formula": "BaCu2BiSb", "space_group": "P4/nmm", "property": "plasma frequency and Fermi velocity", "method": {"name": "r²SCAN+rVV10", "program": "The DFT code and BoltzTraP2 26.3.1", "known_error": "In our tests on 28 metals, its plasma frequencies missed the measured ones by 13% in the median and were mostly too high, most of all in the magnets Fe and FeSn, at 1.7 and 2.6 times the measured."}, "notes": ["BoltzTraP2 interpolated the bands from 550 irreducible k-points. The sums over the Fermi surface are at 300 K, without spin–orbit coupling. The plasma frequency is Drude's, unscreened. All electrons are taken to have one mean free path λ, which isn't calculated. Correlations that make electrons heavier are left out."], "structure": {"origin_choice": 2, "cell": {"a": 4.726, "c": 10.831}, "sites": [["Ba", "2c", 0.25, 0.25, 0.2313], ["Cu", "2a", 0.75, 0.25, 0], ["Cu", "2c", 0.25, 0.25, 0.6391], ["Bi", "2b", 0.75, 0.25, 0.5], ["Sb", "2c", 0.25, 0.25, 0.8779]], "relaxed_in": "r²SCAN+rVV10", "starting_structure": "a calculated one from the Open Quantum Materials Database"}, "values": {"plasma_frequency_eV": 4.48, "rms_fermi_velocity_1e5_m_per_s": 7.78, "resistivity_times_mean_free_path_1e-16_ohm_m2": 20.9, "lowest_plasma_frequency_eV": 2.22, "highest_plasma_frequency_eV": 5.26, "resistivity_times_mean_free_path_along_best_axis_1e-16_ohm_m2": 15.7, "resistivity_times_mean_free_path_along_worst_axis_1e-16_ohm_m2": 59.9}, "ground_state": {"method": "r²SCAN+rVV10", "program": "dft", "energy_above_hull_meV_per_atom": 23, "magnetic_order": "none"}, "notes_on_the_results": {"notes": ["The plasma frequency is 5.26 eV in the ab plane and 2.22 along c, with a root mean square of 4.48. On their own k-mesh, these sums have 0.31 states per eV and atom at the Fermi level.", "The resistivity times λ is 15.7 × 10⁻¹⁶ Ω m² in the ab plane and 59.9 along c, with a harmonic mean of 20.9."]}, "run_times": {"this_property": ["r²SCAN+rVV10 single point with band energies, 7 runs (10 atoms, 196 k-points): from 9 s (bands at 40 k-points) to 28 s (bands at 320 k-points) on 16 vCPUs (AMD EPYC), summing to 2.3 min.", "BoltzTraP2, band interpolation and Boltzmann transport, 4 runs (10 atoms, 6 bands): from 6 s (40 irreducible k-points) to 11 s (550 irreducible k-points) on 4 vCPUs (AMD EPYC), summing to 34 s.", "Together these used 39 vCPU-minutes."]}}